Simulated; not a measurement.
{"formula": "La2BiCuS5", "space_group": "Pnma", "property": "electric field gradients and quadrupole couplings", "method": {"name": "r²SCAN", "program": "dft", "known_error": "In our tests on 74 crystals, 83 quadrupole couplings of various elements lay typically 10% from the measured ones, and within 25% four times in five, though small ones can be far off."}, "notes": ["The gradients are for atoms at rest. Vzz is the tensor's principal value of largest size. A coupling is the size of eQVzz/h, for the isotope's tabulated quadrupole moment Q (Stone, IAEA, INDC(NDS)-0833, 2021, and for Bi arXiv:2503.19488). A site's number counts its element's sites in the structure's order. The gradients are calculated with harder PAW data than usual, which can change the gradients at elements other than Bi by about a tenth.", "Spin–orbit coupling is left out, which can move the gradients at and beside Bi. In our tests it moved some heavy elements' by next to nothing, and Bi's in Bi₂Se₃ by over half.", "The remaining notes are on the crystal's structure and ground state.", "r²SCAN puts Cu's and Ag's filled d levels too high, so such a compound's gap is typically 0.6 to 1.1 eV too narrow, and can close."], "caution": "Some of these results are doubtful; see the notes after them.", "structure": {"cell": {"a": 12.06, "b": 3.998, "c": 17.075}, "sites": [["La", "4c", 0.0352, 0.25, 0.1733], ["La", "4c", 0.3741, 0.25, 0.0971], ["Bi", "4c", 0.2996, 0.25, 0.8629], ["Cu", "4c", 0.4099, 0.25, 0.4972], ["S", "4c", 0.0102, 0.25, 0.7017], ["S", "4c", 0.0854, 0.25, 0.9262], ["S", "4c", 0.106, 0.25, 0.4687], ["S", "4c", 0.2624, 0.25, 0.2655], ["S", "4c", 0.3087, 0.25, 0.6095]], "relaxed_in": "r²SCAN", "starting_structure": "a calculated one from the Materials Project"}, "values": {"sites": {"La1": {"Vzz_1e21_V_per_m2": -6.43, "asymmetry": 0.19, "isotope": "139La", "quadrupole_coupling_size_MHz": 32.0, "highest_NQR_line_MHz": 6.84}, "La2": {"Vzz_1e21_V_per_m2": 6.12, "asymmetry": 0.28, "isotope": "139La", "quadrupole_coupling_size_MHz": 30.5, "highest_NQR_line_MHz": 6.48}, "Bi": {"Vzz_1e21_V_per_m2": 2.16, "asymmetry": 0.96, "Vzz_axis": "along a", "isotope": "209Bi", "quadrupole_coupling_size_MHz": 22.0, "highest_NQR_line_MHz": 3.38}, "Cu": {"Vzz_1e21_V_per_m2": 2.31, "asymmetry": 0.84, "isotope": "63Cu", "quadrupole_coupling_size_MHz": 12.3, "highest_NQR_line_MHz": 6.84}, "S1": {"Vzz_1e21_V_per_m2": 2.91, "asymmetry": 0.13, "isotope": "33S", "quadrupole_coupling_size_MHz": 4.88, "highest_NQR_line_MHz": 2.45}, "S2": {"Vzz_1e21_V_per_m2": -4.19, "asymmetry": 0.15, "isotope": "33S", "quadrupole_coupling_size_MHz": 7.04, "highest_NQR_line_MHz": 3.53}, "S3": {"Vzz_1e21_V_per_m2": -4.62, "asymmetry": 0.5, "isotope": "33S", "quadrupole_coupling_size_MHz": 7.75, "highest_NQR_line_MHz": 4.03}, "S4": {"Vzz_1e21_V_per_m2": -5.4, "asymmetry": 0.2, "isotope": "33S", "quadrupole_coupling_size_MHz": 9.07, "highest_NQR_line_MHz": 4.56}, "S5": {"Vzz_1e21_V_per_m2": 1.93, "asymmetry": 0.18, "isotope": "33S", "quadrupole_coupling_size_MHz": 3.24, "highest_NQR_line_MHz": 1.63}}}, "ground_state": {"method": "r²SCAN", "program": "dft", "energy_above_hull_meV_per_atom": 0, "magnetic_order": "none"}, "notes_on_the_results": {"notes": ["By Löwdin's projections, Bi's p orbital along the axis of Vzz holds 0.71 electrons, and the two across it 0.72 each on average. These counts move charge from anions to cations, so they compare only between sites with like neighbours, and to about 0.03 electron. In our tests an imbalance of under 0.2 electron followed the gradient poorly.", "Where the asymmetry is near 1, Vzz's sign and axis say little."]}, "run_times": {"this_property": ["r²SCAN single point with electric field gradients (36 atoms, 60 k-points, 800 eV cutoff): 63 s on 16 vCPUs (AMD EPYC).", "r²SCAN single point (36 atoms, 60 k-points): 29 s on 16 vCPUs (AMD EPYC).", "Together these used 25 vCPU-minutes."]}}